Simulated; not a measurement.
{"formula": "Ca2IrPtN", "space_group": "P4/mmm", "property": "Mössbauer parameters", "of": {"nucleus": "193Ir"}, "method": {"name": "r²SCAN", "program": "dft", "known_error": "These runs use's own PAW data, which differ from the ground state's."}, "notes": ["Spin–orbit coupling is left out, which can move the gradients at and beside Ir and Pt. In our tests it moved some heavy elements' by next to nothing, and Bi's in Bi₂Se₃ by over half."], "structure": {"cell": {"a": 5.005, "c": 3.703}, "sites": [["Ca", "2e", 0, 0.5, 0.5], ["Ir", "1a", 0, 0, 0], ["Pt", "1c", 0.5, 0.5, 0], ["N", "1b", 0, 0, 0.5]], "relaxed_in": "r²SCAN", "starting_structure": "a calculated one from the Alexandria database"}, "values": {"sites": {"Ir": {"isomer_shift_mm_per_s": 1.64, "quadrupole_splitting_mm_per_s": -9.01, "Vzz_1e21_V_per_m2": -58.4, "asymmetry": 0, "Vzz_axis": "along c (towards a neighbouring N)"}}}, "ground_state": {"method": "r²SCAN", "program": "dft", "energy_above_hull_meV_per_atom": 70, "magnetic_order": "none"}, "notes_on_the_results": {"notes": ["The parameters are for atoms at rest. Velocities are for the γ ray of 73 keV. The splitting has the sign of eQVzz, for the ground level's tabulated quadrupole moment Q of +751 mb (Stone, IAEA, INDC(NDS)-0833, 2021).", "By Löwdin's projections in the DFT code, Ir's d orbitals hold 7.74 electrons, and dxy + dx²−y² − (dxz + dyz)/2 − dz² is +0.99, with z along the axis of Vzz. These counts move charge from anions to cations, so they compare only between sites with like neighbours, and to about 0.03 electron. A positive imbalance makes Vzz more positive, but uneven p orbitals, which aren't counted, often outweigh it.", "The isomer shift is against Ir metal, from the density at the nucleus by a straight line that is fitted to the measured shifts of 7 sites. So few sites make the known error itself unsure, and five of them are complex ions, which we calculated in salts of our own choice."]}, "run_times": {"this_property": ["r²SCAN single point with electric field gradients (5 atoms, 4,312 k-points): 30 s on 4 vCPUs (Intel Xeon).", "r²SCAN single point with electric field gradients on a coarser k-mesh as a check (5 atoms, 1,944 k-points): 30 s on 4 vCPUs (Intel Xeon).", "r²SCAN single point (5 atoms, 882 k-points): 11 s on 4 vCPUs (AMD EPYC).", "Together these used 4.7 vCPU-minutes."]}}